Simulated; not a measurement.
{"formula": "Ba4ZnIr2O10", "space_group": "Cmc2_1", "property": "band gap and magnetic moments under pressure", "method": {"name": "r²SCAN, from cells of slightly less and more volume with the shape and atoms relaxed, at 0 K", "program": "dft", "known_error": "In our tests of r²SCAN on nine mostly stiff crystals without moments, the gap's dE/d ln V was on average 1.0 eV from the measured one and its dE/dP 7 meV per GPa, though a soft crystal's error per GPa can be many times that, and those tests say nothing of a magnet's slopes."}, "notes": ["The slopes leave out spin–orbit coupling, which can change them.", "The remaining notes are on the crystal's structure and ground state.", "The magnetic orders were compared without spin–orbit coupling, which is strong on Ir, and can change which is lowest.", "r²SCAN can choose the wrong magnetic order, or give one to a crystal that really has none."], "caution": "Some of these results are doubtful; see the notes after them.", "values": {"gap_slope_with_pressure_meV_per_GPa": -0.6, "gap_slope_with_log_volume_eV": 0.06, "least_direct_gap_slope_with_log_volume_eV": 0.01, "log_moment_slope_with_log_volume": 0.19, "hydrostatic_bulk_modulus_GPa": 91.9}, "structure": {"cell": {"a": 5.841, "b": 13.456, "c": 13.116}, "sites": [["Ba", "4a", 0, 0.0048, 0], ["Ba", "4a", 0, 0.2206, 0.2428], ["Ba", "4a", 0, 0.2802, 0.5271], ["Ba", "4a", 0, 0.4854, 0.7675], ["Zn", "4a", 0, 0.4029, 0.0381], ["Ir", "4a", 0, 0.1227, 0.7382], ["Ir", "4a", 0, 0.2484, 0.8954], ["O", "4a", 0, 0.0175, 0.2409], ["O", "4a", 0, 0.2048, 0.0339], ["O", "4a", 0, 0.2779, 0.7442], ["O", "4a", 0, 0.4595, 0.5664], ["O", "8b", 0.2245, 0.3544, 0.9193], ["O", "8b", 0.2281, 0.1384, 0.854], ["O", "8b", 0.2396, 0.1328, 0.6381]], "relaxed_in": "r²SCAN", "starting_structure": "a guess, made by putting other elements into another crystal's structure, and relaxing or resizing it with learned potentials"}, "ground_state": {"method": "r²SCAN", "program": "dft", "energy_above_hull_meV_per_atom": 20, "band_gap_eV": 0.2, "band_gap_with_spin_orbit_eV": 0.24, "magnetic_order": "antiferromagnetic"}, "notes_on_the_results": {"notes": ["With 1% less and more volume (steps of 0.01 in ln V), and the shape and atoms relaxed, in the same magnetic order, the pressure changes by +0.94 and −0.89 GPa, which is a bulk modulus of 91.9 GPa. Each 1% of volume changes a by 0.35%, b by 0.24% and c by 0.41%.", "The r²SCAN gap changes by −1 meV when squeezed and by +1 meV when stretched, so dE/d ln V is 0.06 eV and dE/dP is −0.6 meV per GPa.", "The least direct gap changes by 0 meV when squeezed and by 0 meV when stretched, so its dE/d ln V is 0.01 eV and its dE/dP is −0.1 meV per GPa.", "The integral of the spin density's size, which is 0.24 μB per atom, changes by −0.20% when squeezed and by +0.19% when stretched, so d ln m/d ln V is 0.19.", "Its elastic constants didn't settle whether the structure is mechanically stable, and these results are for it with its symmetry kept.", "A slope of under 1 eV in the volume is within the method's error, so even its sign is unsure.", "The remaining notes are on the crystal's structure and ground state.", "The ground state's band edges weren't searched for again with spin–orbit coupling, so its gap with that may be too wide.", "Without a U, the gap in r²SCAN of a compound with moments on an open d shell can be several times too narrow.", "By the formula's charges, its Ir has four 5d electrons, and in an octahedron spin–orbit coupling usually leaves such an ion with no moment (J = 0). So the real crystal may well have no moments on Ir, and no order of them. In our tests K₂OsBr₆ and Ba₂YIrO₆ kept their moments even with the coupling, though both are really non-magnetic (Warzanowski et al., doi:10.1103/PhysRevB.108.125120, 2023; and Hammerath et al., arXiv:1707.06027, 2017)."]}, "run_times": {"this_property": ["r²SCAN relaxation in a fixed cell, 6 runs (68 atoms, 40 k-points, spin-polarised): from 2.4 min (1 step) to 6.9 min (9 steps) on 16 vCPUs (AMD EPYC), summing to 27 min.", "r²SCAN single point with band energies, 2 runs (68 atoms, 40 k-points, spin-polarised): 4.1 min (bands at 59 k-points) and 5.3 min (bands at 60 k-points) on 16 vCPUs (AMD EPYC).", "Together these used 9.6 vCPU-hours."]}}